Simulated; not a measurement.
{"formula": "MgHg2Se3", "space_group": "Imm2", "property": "point defect", "of": {"defect": "F on Se's site", "site": ["Se", "2b", 0, 0.5, 0.2712]}, "method": {"name": "r²SCAN+rVV10 supercell at one k-point, searched from several starting structures in PBEsol, corrected for its size, and set against HSE06's band edges", "program": "VASP 6.6.1, with our DFT code for the band edges and the permittivity, and pydefect 0.10.1 for the correction"}, "notes": ["Charges from +1 to −1 were calculated, in a supercell of 48 atoms whose images lie 10.5 Å apart. There, at one mean-value k-point, away from Γ, VASP relaxed ten defect structures with PBEsol, and then, with r²SCAN+rVV10, the best at each charge that the defect held. A relaxation stops, often at its first step in the second functional, once it is predicted to gain under 4 meV more in the first or 8 meV in the second, and that gain is counted. One that runs out of steps may have up to 50 meV left. The size correction (after Kumagai and Oba) uses a static permittivity of 14.3 to 16.9 by axis, from our DFT code's perturbation theory with r²SCAN. That functional gives this crystal a direct gap of only 0.53 eV, so the permittivity is a rough one, from a coarse k-mesh that avoids the points of high symmetry. Of two sites it is on the one that is lowest at a charge of +1, by 0.71 eV in PBEsol. Its other charges were started only there, and on another site its levels may differ.", "F₂ is taken as no richer than at 1000 K and 1 bar, and all else is at 0 K.", "Only the nearest neighbours are listed, so longer bonds may be left out."], "caution": "Some of these results are doubtful; see the notes after them.", "structure": {"cell": {"a": 4.314, "b": 12.865, "c": 6.041}, "sites": [["Mg", "2a", 0, 0, 0], ["Hg", "4d", 0, 0.3343, 0.0058], ["Se", "2b", 0, 0.5, 0.2712], ["Se", "4d", 0, 0.1619, 0.2479]], "relaxed_in": "r²SCAN+rVV10", "starting_structure": "a calculated one from the Alexandria database"}, "values": {"host_band_gap_eV": 0.97, "stable_charges": [1, 0], "transition_levels": [{"charges": "+1/0", "above_valence_band_eV": 0.96, "below_conduction_band_eV": 0.01, "kind": "shallow donor"}], "formation_energy_with_fermi_level_at_valence_band_top_eV": {"+1": 0.3, "0": 1.26, "-1": 2.59}, "formation_energy_with_fermi_level_in_mid_gap_eV": 0.78, "growth_for_these_energies": {"favours_the_defect": "most", "chemical_potentials_from_elements_at_0_K_eV": {"F": -4.59, "Se": -0.51}, "in_equilibrium_with": ["the phases into which the crystal would decompose, in its place", "elemental Hg", "solid HgSe from the Materials Project", "solid MgSe from the Materials Project", "solid MgF₂ from the Materials Project"]}}, "ground_state": {"method": "r²SCAN+rVV10", "program": "our DFT code", "energy_above_hull_meV_per_atom": 36, "magnetic_order": "none"}, "notes_on_the_results": {"notes": ["Aligned by the mean electrostatic potential, HSE06's valence-band top lies 0.26 eV below r²SCAN+rVV10's, and its conduction-band bottom 0.23 eV above r²SCAN+rVV10's, whose gap is 0.48 eV with the supercell's settings. These values leave out spin–orbit coupling, which narrows the ground state's gap by 0.08 eV. Unless it is said below, a deep level stays put while those edges move, so its depth changes by that edge's shift.", "The level (+1/0) is shallow: no deeper state of its electron was found by a search that began in PBEsol, and a hydrogen-like model with a calculated band mass of 0.091 free-electron masses binds it by under 0.01 eV. No negative state was found to be stable in the gap (though the crossing (+1/−1) lies only 0.18 eV inside the conduction band).", "At a charge of +1, it has 2 Mg at 1.91 Å, where Se had 2 Mg at 2.56 Å and 2 Hg at 2.67 Å (of which 2 Hg are now 3.90 to 3.96 Å away), and lies 0.8 Å off the site, and 2 Hg atoms have moved 0.7 Å away from the defect's site.", "At a charge of −1 it or the atoms near it can rearrange, but the best such structure that was found misses being stable by 0.36 eV where it comes nearest: it has 2 Mg at 1.89 Å, where Se had 2 Mg at 2.56 Å and 2 Hg at 2.67 Å (of which 2 Hg are now 3.12 to 3.23 Å away), and lies 1.3 Å off the site, and one Hg atom has moved 1.0 Å towards the defect's site.", "These energies put the crystal 36 meV per atom above its competing phases of other formulas, so it is taken as level with them, which narrows the chemical potentials' range or fixes them.", "The remaining notes are on the crystal's structure and ground state.", "In r²SCAN+rVV10, a gap as narrow as this crystal's is often half the real one, or less."], "on_the_method": {"known_error": "Twenty donors' levels were 0.15 eV from measured ones on average, but the seven deeper than 0.1 eV were 0.4 off and the worst 1.4; formation energies were 0.5 eV off for Schottky and Frenkel pairs, nearly all in halides, and a like calculation of neutral oxygen vacancies was 0.8 eV off."}}, "run_times": {"this_property": ["Our DFT code, r²SCAN single point, 2 runs (6 atoms): 7 s (72 k-points) and 12 s (240 k-points) on 4 vCPUs (Intel Xeon 6975P-C).", "Our DFT code, r²SCAN single point with band energies, 2 runs (6 atoms, 135 k-points): 13 s (bands at 4 k-points) and 34 s (bands at 136 k-points) on 4 vCPUs.", "Our DFT code, HSE06 single point (6 atoms, 135 k-points): 59 s on 16 vCPUs (AMD EPYC).", "Our DFT code, r²SCAN single point with band energies (6 atoms, 135 k-points, bands at 4 k-points): 7 s on 4 vCPUs (AMD EPYC).", "Our DFT code, r²SCAN DFPT permittivity and Born charges with their ground state (6 atoms, 48 k-points): 3.3 min on 4 vCPUs (Intel Xeon 6975P-C).", "Our DFT code, r²SCAN DFPT Γ-point phonons with their ground state (6 atoms, 48 k-points): 7.2 min on 4 vCPUs (AMD EPYC).", "pydefect, finite-size charge corrections, 11 runs: 2 to 3 s each on 4 vCPUs (AMD EPYC), summing to 23 s.", "Its runs, timed or not, include those on the perfect crystal, and any on an element, but not those behind its hull of competing phases."]}}